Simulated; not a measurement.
{"what": "Modifying a surface, as before an etch: NH₂ replaced by F, on β-Si₃N₄(0001) with 6.0 NH₂ and 6.0 NH per nm²", "coverage": "9 exchanges in the cell, which is 6.0 per nm², or 3 for each (1×1) cell of the unreconstructed face", "series": "The coverage changes, through 1, 3, 6 and 9 in the cell.", "method": "Plane-wave PAW DFT in our DFT code, with a smooth cutoff centred on 570 eV, a Γ-centred 2×2 mesh, a dipole correction, and Gaussian smearing of 0.02 eV, extrapolated to zero. Slabs and gases were relaxed in r²SCAN+rVV10. RPBE, rev-vdW-DF2 and HSE06 are single points on the r²SCAN+rVV10 structures and lattice, and of those only rev-vdW-DF2 has dispersion. The cell keeps the untreated lattice, so a modified layer can be strained. Energies have no zero-point, thermal or spin–orbit terms, and none is a barrier. Each slab's energy had a search for lower electronic states, spin-polarised ones included (a lighter one in HSE06). Each gas is the lowest of a few shapes, in each functional's own lowest spin, which needn't be the measured ground state.", "starting_surface": "H₄₅N₆₉Si₄₅, over 149.9 Å². The slab was cut from the bulk crystal, with five atomic planes. Its lowest layers are held at the bulk's places, and their cut bonds are capped with H. Its top was annealed with the learned potential PET-MAD-S 1.6, and r²SCAN+rVV10 then chose among several forms. The crystal's own narrow channels run straight through the slab, to its held back.", "search": "Basin hopping with short anneals, on the learned potentials PET-MAD-XS and PET-MAD-S (1.6), which have no spin, tried 13,351 structures, with the added atoms on the surface, in its bonds and beneath it. The lowest structures from other starting surfaces, at a lower coverage (repeated at other sites) and with other added elements were also tried here, first on a learned potential. The surface's own atoms could move, but none was added or lost beyond the exchange, which fixes only the net composition. A structure didn't count if a molecule had come off (but for a hydride that hydrogen bonds hold), if two like added atoms had bonded, if one lay among the held atoms, or if it stood over 6 Å above the starting top. DFT calculated 15 of them and relaxed 2, with PET-MAD-S choosing the optimiser's steps. The lowest in this cell needn't be the real surface's form, nor one that it can reach.", "known_errors": "This surface's values haven't been checked against measurements. On elemental metals, r²SCAN+rVV10 overbound 14 measured adatoms by a mean 12% of their bonds (0.41 eV), and RPBE erred by 5%. Against nine measured enthalpies of reactions among main-group gases, the bare electronic energies were off by a mean 2% (0.16 eV) in r²SCAN+rVV10, 8% in RPBE, 5% in rev-vdW-DF2 and 2% in HSE06. Against four of tungsten's fluorides, which also lack spin–orbit coupling, r²SCAN+rVV10 overbound by a mean 7% (0.9 eV). Removal energies haven't been checked against measurements, and aren't etch rates. They can jump by several eV between coverages, with how well the hole heals. Of about 1,600 whose remaining atoms another calculation also reached, a fifth were over 10% lower with the rest in its lowest known form. RPBE's removal energies can be far below the others'. In one test each on Si, TiN and HfO₂, relaxing the slabs in RPBE at its own volume raised them by 1, 5 and 19% (up to 0.65 eV), which closed under a fifth of that difference. A second search, twice as hard and from another seed, ended over 0.05 eV a cell above or below the first in 3 of 78 plain overlayers, and in 33 of 76 rebuilt layers. Those 33 differed by a median 3% of the mean reaction energy (0.04 eV), and four by over 10%. On the same structures and one k-point, VASP differed from our DFT code by a mean 0.7% in both 173 reaction energies (0.01 eV) and 100 removal energies (0.03 eV).", "lowest_structure_in_r²SCAN+rVV10": "The added atoms lie on the surface, and break none of its back bonds.", "reaction_energies_eV (negative is downhill)": [{"reaction": "NH₂(surface) + HF(g) → F(surface) + NH₃(g)", "mean_from_the_starting_surface": {"r²SCAN+rVV10": -1.01, "RPBE": -1.09, "rev-vdW-DF2": -0.92, "HSE06": -1.02}, "methods_on_its_sign": "they agree", "mean_from_6_to_9_in_the_cell": {"r²SCAN+rVV10": -0.93, "RPBE": -0.98, "rev-vdW-DF2": -0.83, "HSE06": -0.93}}, {"reaction": "NH₂(surface) + 1/2 F₂(g) → F(surface) + 1/2 N₂(g) + H₂(g)", "mean_from_the_starting_surface": {"r²SCAN+rVV10": -2.83, "RPBE": -2.98, "rev-vdW-DF2": -2.79, "HSE06": -2.82}, "methods_on_its_sign": "they agree"}], "taking_off_an_atom": {"about": "The energy to take one atom of the surface into the gas, alone or with ligands from within 5 Å. PET-MAD-S ranked up to 12 unlike atoms that have enough within that reach, mostly with only their own and the nearest others, and DFT relaxed what the easiest of those left behind. That had no further search, so each value is an upper bound on its reaction's energy in this cell. A lone atom was taken from a modified site. Bonds and moves are net changes, since a like atom can drop into the hole. Only these products were tried.", "from_this_surface": [{"leaves_as": "SiF₄(g)", "its_unpaired_electrons_in_r²SCAN+rVV10": 0, "energy_eV": {"r²SCAN+rVV10": 8.9, "RPBE": 6.67, "rev-vdW-DF2": 8.1, "HSE06": 8.25}, "methods_on_the_sign": "they agree", "bonds_cut": {"Si–N": 3, "Si–F": 3}, "net_bonds_gained_by_the_rest": {"Si–N": 1}, "its_ligands": "It had 1 of its 4 ligands, and took 3 from other atoms.", "atoms_tried": 1, "largest_move_of_the_rest_Å": 1.39}]}, "the_modified_layer": {"about": "All in r²SCAN+rVV10, as means over each group. For the surface's own atoms, two numbers are the values before and after the modification. Bonds are judged by distance. A back bond joins two of the starting surface's atoms, other than H and terminal groups, and counts as broken once it's 25% longer or another atom has gone into it. ICOHP (more negative for a stronger covalent bond, and not a bond energy) and the bond order ICOBI come from our DFT code's own, still provisional projection, and compare only between bonds of the same elements. Bader's charges are left out where their basins are in doubt. Löwdin's depend on the projection, and show only trends.", "added_atoms": [{"atoms": "9 F, bonded to 1 Si", "height_over_those_Å": 1.27, "Bader_charge_e": -0.88, "Löwdin_charge_e": -0.48, "F–Si": {"length_Å": 1.594, "ICOHP_eV": -8.79, "ICOBI": 0.65}}], "lowest_and_highest_added_atom_over_the_starting_top_Å": [-1.03, -1.03], "mean_distance_to_the_nearest_like_added_atom_Å": {"F": 4.16}, "the_surface's_atoms": [{"atoms": "9 Si, bonded to 1 F of the added atoms", "rise_Å": -0.04, "Bader_charge_e": [3.22, 3.27], "change_of_Löwdin_charge_e": 0.17, "back_bonds_an_atom": {"before": 3.0, "kept": 3.0}, "kept_back_bonds": {"to": "N", "length_Å": [1.723, 1.709], "ICOHP_eV": [-8.21, -8.37], "ICOBI": [0.793, 0.8]}}], "broken_back_bonds_in_the_cell": 0}, "levels_eV": {"about": "The edges are the highest filled and lowest empty levels on the mesh, from the vacuum over the top face. The whole slab's are often states of its untreated back. They are a thin slab's, which may be surface states, and aren't the bulk's ionisation energy or electron affinity.", "edges": {"r²SCAN+rVV10": {"before": {"whole_slab": [-4.25, -0.52]}, "after": {"whole_slab": [-6.25, -1.59]}}, "HSE06": {"before": {"whole_slab": [-4.84, -0.63]}, "after": {"whole_slab": [-6.91, -1.86]}}}, "rise_of_the_vacuum_level_over_the_held_atoms'_potential": {"r²SCAN+rVV10": 2.04, "RPBE": 1.97, "rev-vdW-DF2": 1.98, "HSE06": 2.11}}, "other_structures": {"others_that_r²SCAN+rVV10_relaxed_to_within_0.01_to_0.2_eV_a_cell": 0, "some_with_other_sites_or_bonds (which needn't be the next lowest)": [{"r²SCAN+rVV10_energy_above_this_one_eV_a_cell": 1.25, "added_atoms": "9 F bonded to 1 Si. Broken bonds of the surface's own: 1. New ones: 1."}]}, "structure": {"about": "Relaxed in r²SCAN+rVV10, in Cartesian Å, and without its 81 deepest atoms.", "cell": [[13.158, 0.0, 0.0], [-6.579, 11.395, 0.0], [0.0, 0.0, 29.0]], "added": ["F 10.92 1.07 10.25", "F -2.23 8.67 10.25", "F 4.34 4.87 10.25", "F 2.05 1.40 10.25", "F 8.63 5.20 10.25", "F 2.05 9.00 10.25", "F 6.77 1.33 10.25", "F 6.77 8.92 10.25", "F 0.19 5.12 10.25"], "others": ["H 9.12 3.04 9.81", "H 4.65 9.58 9.81", "H -1.93 5.78 9.81", "H 4.65 1.98 9.81", "H 2.54 6.83 9.81", "H -4.04 10.63 9.81", "H -0.61 10.19 9.81", "H 5.97 6.39 9.81", "H -0.61 2.59 9.81", "N 2.19 3.80 9.13", "N -4.39 7.60 9.13", "N 8.77 0.00 9.13", "Si 10.46 0.23 8.98", "Si 3.89 4.03 8.98", "Si -2.69 7.83 8.98", "Si 1.55 2.22 8.98", "Si 1.55 9.81 8.98", "Si 8.13 6.02 8.98", "Si 1.15 5.15 8.98", "Si 7.73 1.35 8.98", "Si 7.73 8.95 8.98", "N 4.61 2.50 8.95", "N -4.47 10.34 8.95", "N 2.11 6.54 8.95", "N 8.69 2.74 8.95", "N 4.61 10.10 8.95", "N -1.97 6.30 8.95", "N -0.14 9.95 8.95", "N 6.44 6.15 8.95", "N -0.14 2.35 8.95", "N 4.39 0.00 7.67", "N 4.39 7.60 7.67", "N -2.19 3.80 7.67", "Si 5.08 1.59 7.57", "Si 5.08 9.19 7.57", "Si -3.91 11.20 7.57", "Si 2.66 7.40 7.57", "Si 9.24 3.60 7.57", "Si -1.50 5.39 7.57", "Si -1.16 10.00 7.57", "Si 5.42 6.20 7.57", "Si -1.16 2.41 7.57", "N 2.00 1.40 7.54", "N 2.00 9.00 7.54", "N 8.57 5.20 7.54", "N 4.37 4.83 7.54", "N 10.95 1.03 7.54", "N -2.21 8.63 7.54", "N 0.21 5.17 7.54", "N 6.79 1.37 7.54", "N 6.79 8.97 7.54"]}, "run_times": ["r²SCAN+rVV10 relaxation of the starting surface in our DFT code, with other functionals' single points (159 atoms): 418 s on 16 vCPUs (AMD EPYC).", "r²SCAN+rVV10 relaxations of a gas in our DFT code, with other functionals' single points, 6 runs (2 to 5 atoms): 29 to 1,851 s each on 8 vCPUs (AMD EPYC).", "relaxations with the treatment undone, on the learned potential PET-MAD-S (1.6): 538 s on 16 vCPUs (Intel Xeon).", "HSE06 single points in our DFT code, from r²SCAN+rVV10's states (159 atoms): 39 s on one H100.", "basin hopping on the learned potentials PET-MAD-XS and PET-MAD-S (1.6), 2 runs (141 atoms): 5,157 to 5,929 s each on 16 vCPUs (AMD EPYC).", "r²SCAN+rVV10 relaxations of a coverage's candidates in our DFT code, with other functionals' single points (141 atoms): 1,793 s on 16 vCPUs (AMD EPYC).", "relaxations with a learned potential, and not DFT, 2 runs (141 atoms): 1 s each on one shared H100.", "r²SCAN+rVV10 relaxations of the surfaces that products leave behind, in our DFT code, with other functionals' single points (136 atoms): 634 s on 16 vCPUs (AMD EPYC).", "HSE06 single points in our DFT code, from r²SCAN+rVV10's states (141 atoms): 49 s on one H200."]}